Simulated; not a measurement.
{"formula": "CaSO4", "space_group": "P2_1/c", "property": "effective masses", "method": {"name": "r²SCAN without spin–orbit coupling or phonons, as the bare bands' conductivity masses, averaged over each edge's carriers at 300 K", "program": "The DFT code and BoltzTraP2 26.3.1", "known_error": "We have no test on bands as narrow as its holes', whose masses depend strongly on the functional, and whose real carriers often hop as small polarons, while in our tests the electrons' masses of 12 semiconductors were 8% off HSE06's."}, "notes": ["A carrier's mass is the harmonic mean over directions.", "The distance to the next band is the least at one k-point, among the states within 0.1 eV of the edge.", "The remaining notes are on the crystal's structure and ground state.", "A real form can lie above another if it is made at high pressure or temperature. DFT can also misrank two forms, as r²SCAN puts rutile above anatase, and hcp Co above bcc.", "The gap in r²SCAN is typically 20 to 30% too narrow, by our tests."], "values": {"electron_mass_mₑ": 0.53, "electron_masses_by_direction_mₑ": {"along b": 0.51, "at 12° from a": 0.52, "at 12° from the normal to the ab plane": 0.55}, "electron_density_of_states_mass_mₑ": 0.52, "effective_density_of_conduction_states_at_300_K_per_cm3": 9.4e+18, "conduction_bottom_at": "Γ", "distance_to_the_next_conduction_band_eV": 0.48, "hole_mass_mₑ": 6.4, "hole_masses_by_direction_mₑ": {"at 4° from the normal to the ab plane": 4.1, "along b": 5.8, "at 4° from a": 19}, "hole_density_of_states_mass_mₑ": 8.0, "effective_density_of_valence_states_at_300_K_per_cm3": 5.7e+20, "valence_top_at": "Γ", "distance_to_the_next_valence_band_eV": 0.0}, "structure": {"cell": {"a": 6.357, "b": 6.893, "c": 8.092, "beta": 126.53}, "sites": [["Ca", "4e", 0.1847, 0.1555, 0.2809], ["S", "4e", 0.3104, 0.662, 0.1965], ["O", "4e", 0.1306, 0.6678, 0.6205], ["O", "4e", 0.1944, 0.5096, 0.2481], ["O", "4e", 0.3329, 0.6011, 0.0324], ["O", "4e", 0.4214, 0.2096, 0.1253]], "relaxed_in": "r²SCAN", "starting_structure": "a calculated one from the Materials Project"}, "ground_state": {"method": "r²SCAN", "program": "dft", "energy_above_hull_meV_per_atom": 14, "magnetic_order": "none"}, "notes_on_the_results": {"notes": ["The remaining notes are on the crystal's structure and ground state.", "The crystal lies 14 meV per atom above another structure of this formula, a measured one (COD 9017811) in space group Cmcm."]}, "run_times": {"this_property": ["r²SCAN single point with band energies, 5 runs (24 atoms, 36 k-points): from 11 s (bands at 62 k-points) to 25 s (bands at 257 k-points) on 16 vCPUs (AMD EPYC), summing to 95 s.", "BoltzTraP2, band interpolation and Boltzmann transport (24 atoms, 8 bands, 573 irreducible k-points): 9 s on 4 vCPUs (AMD EPYC).", "Together these used 26 vCPU-minutes."]}}